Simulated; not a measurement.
{"formula": "Mo4Ru", "space_group": "C2/m", "property": "relaxed structure and formation energy", "method": {"name": "r²SCAN", "program": "dft", "known_error": "On alloys and other crystals with few anions or none in our tests, it missed measured formation enthalpies by 0.05 eV per atom and volumes by 1.5% on average. Its competing phases and elements may have used any of our builds. Put on one zero, their energies agreed within 0.13 meV per atom in nine of ten, but about one magnetic run in fifty ended in another state."}, "notes": ["A learned potential took the relaxation's first steps, and DFT finished it. No distortion of lower symmetry was looked for, except any that an order of spins or orbitals brings, so the crystal may be unstable against one.", "The hull is built from a list of measured and predicted phases of these elements, in the same method. Most of those were relaxed by a learned potential and then loosely by DFT, which in a few left the potential's cell as it was.", "In our tests the cohesive energies of 22 transition metals missed by 0.4 eV per atom on average, and a compound carries its elements' errors in proportion.", "The states at the Fermi level are averaged over about 0.1 eV.", "A label such as Mo1 counts that element's sites, in the structure's order.", "The formation energy is relative to bcc Mo and hcp Ru."], "caution": "Some of these results are doubtful; see the notes after them.", "values": {"formation_energy_eV_per_atom": 0.086, "energy_above_hull_meV_per_atom": 99, "cohesive_energy_eV_per_atom": 5.68, "band_gap_eV": 0.0, "states_at_fermi_level_per_eV_per_atom": 0.62, "unenhanced_sommerfeld_coefficient_mJ_per_K2_per_mol_of_atoms": 1.46, "density_g_per_cm3": 10.55, "volume_Å3_per_atom": 15.26, "magnetic_order": "antiferromagnetic", "kind_of_order_is_decided_in_this_method": true, "net_moment_μB_per_formula_unit": 0.0, "dimensions_of_bonding": 3, "is_polar": false, "nearest_neighbours_Å": {"Mo–Ru": 2.69, "Mo–Mo": 2.71}, "neighbours": {"Mo1": "14 Mo (8 at 2.71 to 2.73 and 6 at 3.11 to 3.18 Å)", "Mo2": "3 Ru (2 at 2.69 and 1 at 2.79 Å) and 10 Mo (6 at 2.71 to 2.73 and 4 at 3.11 to 3.17 Å)", "Ru": "6 Mo (4 at 2.69 and 2 at 2.79 Å) and 6 Ru (4 at 2.73 and 2 at 3.11 Å)"}, "lowest_mixture_of_other_formulas": [{"formula": "Mo", "share_of_atoms": 0.733}, {"formula": "MoRu3", "space_group": "P6_3/mmc", "share_of_atoms": 0.267, "formation_energy_eV_per_atom": -0.05, "structure_is_from": "the Materials Project"}], "energy_above_that_mixture_meV_per_atom": 99}, "structure": {"cell": {"a": 4.481, "b": 3.106, "c": 11.054, "beta": 97.23}, "sites": [["Mo", "4i", 0.2208, 0, 0.3981], ["Mo", "4i", 0.3375, 0, 0.8044], ["Ru", "2a", 0, 0, 0]], "relaxed_in": "r²SCAN", "before_relaxation": {"source": "a calculated one from the Alexandria database", "space_group": "Fmmm", "cell": {"a": 3.197, "b": 4.39, "c": 22.131}, "sites": [["Mo", "8i", 0, 0, 0.1989], ["Mo", "8i", 0, 0, 0.4025], ["Ru", "4a", 0, 0, 0]]}}, "notes_on_the_results": {"notes": ["The crystal's relaxation began in space group Fmmm with 5 atoms in the primitive cell, and didn't keep that symmetry.", "Another structure of this formula, one from the Materials Project in space group Fmmm, lies 8 meV per atom above the crystal.", "DFT often gives a metal weak moments that the real one lacks, so this one's may not be real.", "Against the structure on which the magnetic orders were first compared, the lowest one's relaxation strains the crystal by up to 4.0% and shifts atoms by up to 0.29 Å."]}, "run_times": {"relaxation_and_ground_state": ["The learned potential PET-MAD, first guess at the structure, which DFT may not use (5 atoms): 11 s on 4 vCPUs (AMD EPYC).", "r²SCAN single point, 15 runs: from 9 s (5 atoms, 432 k-points, light settings) to 55 s (5 atoms, 1,344 k-points, spin-polarised) on 4 vCPUs (Intel Xeon), summing to 5.7 min.", "r²SCAN single point, 11 runs (spin-polarised): from 10 s (20 atoms, 169 k-points, light settings) to 67 s (10 atoms, 624 k-points) on 16 vCPUs, summing to 5.2 min.", "r²SCAN relaxation, 11 runs (spin-polarised): from 11 s (5 atoms, 567 k-points, 5 steps) to 88 s (10 atoms, 624 k-points, 5 steps) on 16 vCPUs, summing to 5.3 min.", "r²SCAN single point, 3 runs (10 atoms, spin-polarised, light settings): from 70 s to 1.8 min (both of those: 216 k-points) on 4 vCPUs (Intel Xeon), summing to 4.5 min.", "r²SCAN single point with band energies, 2 runs (10 atoms, 624 k-points, bands at 377 k-points, spin-polarised): 55 to 75 s each on 16 vCPUs (Intel Xeon).", "Together these used 4.1 vCPU-hours."]}}